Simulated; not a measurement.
{"formula": "Ca2AuGa4Al3", "space_group": "P-4m2", "property": "orbital make-up of the electronic states", "method": {"name": "r²SCAN, with Löwdin's projections of the states", "program": "our DFT code", "known_error": "In our tests on 61 crystals, our DFT code and VASP agreed within 0.05 eV on a centre and 1 point on a share nine times in ten, but another choice of orbitals often changes a share by 10 to 60% of itself, and typically moves a centre by 0.1 eV, or by 0.3 for an early metal's d and 0.7 for a metal's p."}, "notes": ["Our DFT code projects the states on free atoms' orbitals, made orthogonal by Löwdin's method, and our own script averages over energy, so counts and shares are approximate.", "A shell's centre is the mean energy of the middle 80% of its filled states, over all its element's atoms, and its marks are the means around their 10% and 90% points. Its count includes its share of the bonds, so a formally empty shell has one too.", "Energies are from the Fermi level, and states are counted down to −12 eV, or −17 for Ga 4s, Ga 4p and Al 3p. A shell may have gaps between its marks, so its centre is a mean and needn't be a level. Weight in a distant band can pull a mark far out, and the centre too.", "Densities of states are of both spins, and are converged to about 5%, except beside narrow peaks and in dips. Those at the Fermi level are averaged over about 0.1 eV, so beside a steep edge they take in its tail.", "The rest of the states lies in shells that aren't named, such as most elements' outer s, or in no orbital, as between the atoms. Most metals' empty p shells aren't projected on, so their neighbours' counts and shares take in part of that weight.", "The empty d shell of Ca is projected on for the shares, and not for the counts.", "The d shell of Ca is wide enough to take in part of the neighbours' states, so its weight at the Fermi level can be too high.", "These states are calculated without spin–orbit coupling, which would split Au 5d."], "structure": {"cell": {"a": 4.241, "c": 11.073}, "sites": [["Ca", "2g", 0, 0.5, 0.2456], ["Au", "1a", 0, 0, 0], ["Ga", "1c", 0.5, 0.5, 0.5], ["Ga", "1d", 0, 0, 0.5], ["Ga", "2g", 0, 0.5, 0.8604], ["Al", "1b", 0.5, 0.5, 0], ["Al", "2g", 0, 0.5, 0.6356]], "relaxed_in": "r²SCAN", "starting_structure": "a calculated one from the Alexandria database"}, "values": {"filled_shells": {"Au 5d": {"electrons_per_atom": 9.6, "centre_eV": -5.14, "lower_mark_eV": -6.2, "upper_mark_eV": -3.5}, "Ga 4s": {"electrons_per_atom": 1.1, "centre_eV": -6.8, "lower_mark_eV": -9.7, "upper_mark_eV": -2.1}, "Ga 4p": {"electrons_per_atom": 2.5, "centre_eV": -3.2, "lower_mark_eV": -7.3, "upper_mark_eV": -0.7}, "Al 3p": {"electrons_per_atom": 2.3, "centre_eV": -3.59, "lower_mark_eV": -8.3, "upper_mark_eV": -0.8}}, "states_at_the_fermi_level_per_eV_per_atom": 0.22, "mean_states_per_eV_per_atom_in_ranges_from_the_fermi_level": {"−1.5 to 0 eV": 0.38, "−0.3 to 0 eV": 0.26, "0 to 0.3 eV": 0.2, "0 to 1.5 eV": 0.3}, "shares_at_the_fermi_level_percent": {"Ga 4p": 42, "Ca 3d": 20, "Al 3p": 19, "Ga 4s": 8, "Au 5d": 4, "the rest": 8}, "states_at_the_fermi_level_per_eV_per_atom_of_its_element": {"Ca 3d": 0.21, "Au 5d": 0.091, "Ga 4s": 0.044, "Ga 4p": 0.23, "Al 3p": 0.13}}, "ground_state": {"method": "r²SCAN", "program": "our DFT code", "energy_above_hull_meV_per_atom": 87, "magnetic_order": "none"}, "notes_on_the_results": {"notes": ["Within 1.5 eV of the Fermi level the density of states, per eV and atom and averaged over about 0.1 eV, is highest (0.64) at +1.35 eV. Within 1.5 eV of the Fermi level it is lowest (0.13) at +0.85 eV."]}, "run_times": {"this_property": ["Our DFT code, r²SCAN single point with density of states, 2 runs (10 atoms, 324 k-points, 1,536-point k-mesh for the density of states): 23 to 43 s each on 16 vCPUs.", "Of these, the runs added for the analysis of the shells (methods run: r²SCAN) used 6.1 vCPU-minutes.", "Of these, the runs added for the analysis of the Fermi level (methods run: r²SCAN) used 11 vCPU-minutes.", "A calculation may also rest on runs that weren't added for it."]}}